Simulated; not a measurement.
{"formula": "Pb2Cd(BO3)2", "space_group": "C2/m", "property": "refractive index and optical absorption", "method": {"name": "r²SCAN by independent particles, moved to HSE06's gap, without excitons, local fields, phonons or spin–orbit coupling", "program": "dft", "known_error": "In our tests on 54 crystals with direct gaps over 1.2 eV, it missed the refractive index measured below the gap by 3% on average, while Abbe numbers were about a quarter too high, and absorption near the edge was often only half the measured."}, "notes": ["Local fields, which are strong in a molecule or a molecular ion, would lower the index most along its bonds, and can halve the birefringence. If p, d or f levels of Pb form a band edge, spin–orbit coupling mixes them, which can brighten a weak or forbidden transition, though not one that parity forbids, and can shrink the spread between polarisations.", "The onsets share the error of HSE06's gap. In our tests on 56 compounds of Tl, Pb or Bi, HSE06 without spin–orbit coupling missed the measured gap by 0.5 eV on average, and was usually too wide.", "Coordinates of k are in the reciprocal axes of the conventional cell.", "The remaining notes are on the crystal's structure and ground state.", "The gap in r²SCAN is typically 20 to 30% too narrow, by our tests.", "With spin–orbit coupling a gap in r²SCAN is usually too narrow, so it needn't be nearer the real one than the gap without."], "caution": "Some of these results are doubtful; see the notes after them.", "values": {"refractive_index_at_long_wavelengths": 2.1, "electronic_permittivity": 4.41, "refractive_index_at_589_nm": 2.16, "refractive_index_at_589_nm_by_polarisation": {"at 13° from c": 2.07, "along b": 2.16, "at 16° from a": 2.25}, "birefringence_at_long_wavelengths": 0.152, "birefringence_at_589_nm": 0.175, "abbe_number": 24, "onset_of_direct_absorption_at_1_per_μm_eV": 4.21, "onset_above_band_gap_eV": 0.62, "onset_of_direct_absorption_at_10_per_μm_eV": 4.65, "direct_absorption_at_589_nm_per_μm": 0, "efficiency_of_an_ideal_solar_cell_0.5_μm_thick_by_direct_absorption_percent": 0.0}, "structure": {"cell": {"a": 9.339, "b": 5.378, "c": 6.434, "beta": 118.74}, "sites": [["Pb", "4i", 0.2073, 0, 0.6866], ["Cd", "2a", 0, 0, 0], ["B", "4i", 0.458, 0, 0.24], ["O", "4i", 0.2932, 0, 0.1501], ["O", "8j", 0.0483, 0.2812, 0.2841]], "relaxed_in": "r²SCAN", "starting_structure": "a calculated one from the Alexandria database"}, "ground_state": {"method": "r²SCAN", "program": "dft", "energy_above_hull_meV_per_atom": 44, "magnetic_order": "none"}, "notes_on_the_results": {"notes": ["Every transition is moved up by 0.84 eV, which makes the least direct gap 4.01 eV, as in HSE06. The band gap in HSE06 is 3.59 eV, and without phonons nothing is absorbed between the two.", "The transition across r²SCAN's least direct gap, at the zone-boundary point k = (1, 0, 0), is forbidden or nearly so: its Kane energy 2|p|²/m is under 0.01 eV. The first transition at that point whose mean Kane energy is 1 eV or more lies 0.21 eV higher.", "Some polarisation reaches 1 per μm at 4.20 eV, and at 4.87 eV all of them do, a spread of 0.67 eV. The first polarisation lies nearly perpendicular to the bc plane and the last at 4° from c, 87° apart.", "Up to 11 eV, the mean ε₂, smoothed by 0.1 eV, has a peak of 6.1 at 7.6 eV.", "Spin–orbit coupling, which is left out, narrows the least direct gap by 0.31 eV, and may move the onsets by as much."]}, "run_times": {"this_property": ["HSE06 single point with band energies (11 atoms, 60 k-points, bands at 5 k-points): 18 s on 16 vCPUs (Intel Xeon).", "r²SCAN single point with independent-particle optics (11 atoms, 120 k-points, 60-point k-mesh for the optics, 77 bands, k·p interpolation between the k-points): 51 s on 4 vCPUs (Intel Xeon).", "r²SCAN single point with independent-particle optics (11 atoms, 120 k-points, 1 k-point for the optics, 18 empty bands): 15 s on 4 vCPUs (Intel Xeon).", "Together these used 9.2 vCPU-minutes."]}}